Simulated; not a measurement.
{"formula": "Tm2Te3", "space_group": "Fddd", "property": "electric field gradients and quadrupole couplings", "method": {"name": "r²SCAN+rVV10", "program": "our DFT code", "known_error": "In our tests on 74 crystals, 83 quadrupole couplings of various elements lay typically 10% from the measured ones, and within 25% four times in five, though small ones can be far off."}, "notes": ["The gradients are for atoms at rest. Vzz is the tensor's principal value of largest size. A site's number counts its element's sites in the structure's order.", "Spin–orbit coupling is left out, which can move the gradients at and beside Te. In our tests it moved some heavy elements' by next to nothing, and Bi's in Bi₂Se₃ by over half.", "The remaining notes are on the crystal's structure and ground state.", "Tm is calculated as trivalent, with its 4f electrons held in the core, so their moment and levels are left out. Its PAW file is pslibrary's, regenerated with an added f projector that was set by agreement with VASP.", "Tm's empty 4f level may really lie below the conduction band, and narrow the gap.", "Without spin–orbit coupling, a narrow gap in r²SCAN+rVV10 of a compound of Sb, Te, Hg or Tl can be too wide as well as too narrow.", "With spin–orbit coupling a gap in r²SCAN+rVV10 is usually too narrow, so it needn't be nearer the real one than the gap without.", "The ground state's values with spin–orbit coupling are our DFT code's without it, plus the changes that VASP finds in r²SCAN, since our DFT code can't add it with our PAW files that hold 4f electrons in the core."], "caution": "Some of these results are doubtful; see the notes after them.", "values": {"sites": {"Tm1": {"Vzz_1e21_V_per_m2": null}, "Tm2": {"Vzz_1e21_V_per_m2": null}, "Te1": {"Vzz_1e21_V_per_m2": 4.76, "asymmetry": 0.27, "Vzz_axis": "towards a neighbouring Tm"}, "Te2": {"Vzz_1e21_V_per_m2": 4.21, "asymmetry": 0.14, "Vzz_axis": "towards a neighbouring Tm"}}}, "structure": {"origin_choice": 2, "cell": {"a": 8.553, "b": 12.073, "c": 25.591}, "sites": [["Tm", "16g", 0.125, 0.125, 0.0422], ["Tm", "16g", 0.125, 0.125, 0.3753], ["Te", "16e", 0.378, 0.125, 0.125], ["Te", "32h", 0.1245, 0.3756, 0.2082]], "relaxed_in": "r²SCAN+rVV10", "starting_structure": "a calculated one from the Materials Project"}, "ground_state": {"method": "r²SCAN+rVV10", "program": "our DFT code", "energy_above_hull_meV_per_atom": 0, "magnetic_order_without_4f_moments": "none"}, "notes_on_the_results": {"notes": ["In 10²¹ V/m², Vzz comes out as −4.0 (asymmetry 0.47) at Tm1 and +3.8 (asymmetry 0.07) at Tm2. That isn't given as a value, since the 4f electrons are frozen as a round shell, which leaves out their own gradient.", "By Löwdin's projections, Te1's p orbital along the axis of Vzz holds 1.51 electrons, and the two across it 1.54 each on average; Te2's p orbital along the axis of Vzz holds 1.52 electrons, and the two across it 1.54 each on average. These counts move charge from anions to cations, so they compare only between sites with like neighbours, and to about 0.03 electron. In our tests an imbalance of under 0.2 electron followed the gradient poorly.", "The remaining notes are on the crystal's structure and ground state.", "Learned potentials relaxed some other structures of this formula and put them higher, and DFT didn't calculate them, so one may still be lower.", "The ground state's band edges weren't searched for again with spin–orbit coupling, so its gap with that may be too wide."]}, "run_times": {"this_property": ["Our DFT code, r²SCAN+rVV10 single point with electric field gradients (20 atoms, 75 k-points): 17 s on 16 vCPUs (AMD EPYC).", "Our DFT code, r²SCAN+rVV10 single point (20 atoms, 75 k-points): 34 s on 16 vCPUs (AMD EPYC).", "Together these used 14 vCPU-minutes."]}}